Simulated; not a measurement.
{"formula": "Sr2LaPuO6", "space_group": "P2_1/c", "property": "effective masses", "method": {"name": "r²SCAN without spin–orbit coupling or phonons, as the bare bands' conductivity masses, averaged over each edge's carriers at 300 K", "program": "The DFT code and BoltzTraP2 26.3.1"}, "notes": ["A carrier's mass is the harmonic mean over directions.", "The distance to the next band is the least at one k-point, among the states within 0.1 eV of the edge.", "The moments are held in their order, which a real crystal may have lost at 300 K. Another order, even of nearly the same energy, can halve or double a heavy mass.", "Values are capped at 50 mₑ. A heavier mass is only rough, and the interpolation's noise can make it far too light.", "In reality an actinide's 5f bands are much changed by spin–orbit coupling and by correlation, which are left out, so the figures for any edge that is made of them are only a rough guide.", "The remaining notes are on the crystal's structure and ground state.", "A partly filled 5f shell has several states in r²SCAN, and a calculation can end in one that is up to 0.1 eV per atom above the lowest, with another gap and another ranking of the magnetic orders.", "r²SCAN puts the filled 5f levels of plutonium too high and the empty ones too low, so the real gap may be much wider than r²SCAN's, as it was by 1.5 to 2 eV in our tests of three dioxides.", "r²SCAN can choose the wrong magnetic order, or give one to a crystal that really has none."], "caution": "Some of these results are doubtful; see the notes after them.", "structure": {"cell": {"a": 6.023, "b": 6.216, "c": 10.526, "beta": 124.82}, "sites": [["Sr", "4e", 0.2613, 0.0485, 0.7469], ["La", "2a", 0, 0, 0], ["Pu", "2d", 0.5, 0, 0.5], ["O", "4e", 0.1532, 0.0525, 0.2665], ["O", "4e", 0.2683, 0.6864, 0.0546], ["O", "4e", 0.3837, 0.2171, 0.0678]], "relaxed_in": "r²SCAN", "starting_structure": "a calculated one from the Alexandria database"}, "values": {"electron_mass_mₑ": "over 50", "electron_masses_by_direction_mₑ": {"along c": "over 50", "along b": "over 50", "normal to the bc plane": "over 50"}, "electron_density_of_states_mass_mₑ": 34, "effective_density_of_conduction_states_at_300_K_per_cm3": 5e+21, "distance_to_the_next_conduction_band_of_its_spin_eV": 0.0, "hole_mass_mₑ": 8.6, "hole_masses_by_direction_mₑ": {"along c": 4.4, "along b": 8.3, "normal to the bc plane": "over 50"}, "hole_density_of_states_mass_mₑ": 7.2, "effective_density_of_valence_states_at_300_K_per_cm3": 4.8e+20, "distance_to_the_next_valence_band_of_its_spin_eV": 0.0}, "ground_state": {"method": "r²SCAN", "program": "dft", "energy_above_hull_meV_per_atom": 5, "magnetic_order": "antiferromagnetic"}, "notes_on_the_results": {"notes": ["Electrons: 1500 mₑ along c, 2100 along b and 14000 normal to the bc plane, with a harmonic mean of 2500. Their density-of-states mass, with all bands and valleys, is 34.0 mₑ. At the edge's own wavevector, the next band of its spin lies 0.01 eV higher. Among the states within 0.1 eV of the edge, that vertical distance falls to zero.", "Holes: 4.39 mₑ along c, 8.33 along b and 1000 normal to the bc plane, with a harmonic mean of 8.59. Their density-of-states mass, with all bands and valleys, is 7.16 mₑ. At the edge's own wavevector, the next band of its spin lies 0.11 eV lower. Among the states within 0.1 eV of the edge, that vertical distance falls to zero.", "The gap of these bands, 1.39 eV, is well under HSE06's, 3.19, so their edges may be other states than the real ones, or have other shapes.", "The magnetic cell is twice as large as the crystal's primitive cell. That folds the bands, so the next band can be the same one, brought from another wavevector.", "The remaining notes are on the crystal's structure and ground state.", "The ground state's moments on plutonium are the spins alone, without the orbital moments that spin–orbit coupling brings. The real moments on plutonium, and their order, may be quite different, or they may vanish."], "on_the_method": {"known_error": "We have no test on magnets or on bands as narrow as its electrons' and holes', whose masses depend strongly on the functional, and whose real carriers often hop as small polarons."}}, "run_times": {"this_property": ["r²SCAN single point with band energies, 7 runs (40 atoms, 54 k-points, spin-polarised): from 2.6 min (bands at 1 k-point) to 11 min (bands at 160 k-points) on 16 vCPUs (Intel Xeon), summing to 53 min.", "BoltzTraP2, band interpolation and Boltzmann transport (40 atoms, 20 bands, 111 irreducible k-points): 5 s on 4 vCPUs (Intel Xeon).", "Together these used 14 vCPU-hours."]}}